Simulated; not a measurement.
{"formula": "Er2V2O7", "space_group": "Fd-3m", "property": "electric field gradients and quadrupole couplings", "method": {"name": "r²SCAN+U (U = 1 eV on V)", "program": "our DFT code", "known_error": "In our tests on 74 crystals, none a known magnet or with a U, 83 quadrupole couplings lay typically 10% from the measured ones, but small ones can be far off, and in four salts with nearly degenerate d orbitals Fe's Mössbauer splittings were mostly 1.6 to 3 times too large."}, "notes": ["The gradients are for atoms at rest. Vzz is the tensor's principal value of largest size. A coupling is the size of eQVzz/h, for the isotope's tabulated quadrupole moment Q (Stone, IAEA, INDC(NDS)-0833, 2021). A site's number counts its element's sites in the structure's order.", "The gradients are those of the magnetic state, whose order, uneven filling of the orbitals or slight distortion can give a site a gradient or an asymmetry that the structure's symmetry forbids. Where it makes a site's atoms differ, the largest is given. An NQR line leaves out the hyperfine field of that order, which would split it.", "Any hyperfine field from the 4f moments of Er is left out.", "The remaining notes are on the crystal's structure and ground state.", "Er is calculated as trivalent, with its 4f electrons held in the core, so their moment and levels are left out. Its PAW file is pslibrary's, regenerated with an added f projector that was set by agreement with VASP.", "r²SCAN+U can choose the wrong magnetic order, or give one to a crystal that really has none.", "A U can give moments to a compound with one d electron that really has none, as it does the metal SrVO₃, and VO₂, whose ions really pair."], "caution": "The crystal's structure or ground state is in some doubt; see the notes after the results.", "structure": {"origin_choice": 2, "cell": {"a": 9.935}, "sites": [["Er", "16c", 0, 0, 0], ["V", "16d", 0.5, 0.5, 0.5], ["O", "8a", 0.125, 0.125, 0.125], ["O", "48f", 0.4184, 0.125, 0.125]], "relaxed_in": "r²SCAN+U (U = 1 eV on V)", "starting_structure": "a calculated one from the Materials Project"}, "values": {"sites": {"Er": {"Vzz_1e21_V_per_m2": null}, "V": {"Vzz_1e21_V_per_m2": -6.83, "asymmetry": 0.0, "Vzz_axis": "along ⟨111⟩", "isotope": "51V", "quadrupole_coupling_size_MHz": 8.59, "highest_NQR_line_MHz": 1.84}, "O1": {"Vzz_1e21_V_per_m2": 0.0}, "O2": {"Vzz_1e21_V_per_m2": 2.07, "asymmetry": 0.0, "isotope": "17O", "quadrupole_coupling_size_MHz": 1.28, "highest_NQR_line_MHz": 0.385}}}, "ground_state": {"method": "r²SCAN+U", "program": "our DFT code", "energy_above_hull_meV_per_atom": 37, "magnetic_order_without_4f_moments": "ferromagnetic"}, "notes_on_the_results": {"notes": ["In 10²¹ V/m², Vzz comes out as −30.0 (asymmetry 0.00) at Er. That isn't given as a value, since the 4f electrons are frozen as a round shell, which leaves out their own gradient.", "Among the atoms of V, Vzz lies along 4 different directions.", "By Löwdin's projections, V's d orbitals hold 3.09 electrons, and dxy + dx²−y² − (dxz + dyz)/2 − dz² is −0.61, with z along the axis of Vzz. These counts move charge from anions to cations, so they compare only between sites with like neighbours, and to about 0.03 electron. A positive imbalance makes Vzz more positive, but uneven p orbitals, which aren't counted, often outweigh it.", "The remaining notes are on the crystal's structure and ground state.", "Learned potentials relaxed some other structures of this formula and put them higher, and DFT didn't calculate them, so one may still be lower.", "The electrons with a U may settle in several states, and this is the lowest that a search found in this cell."]}, "run_times": {"this_property": ["Our DFT code, r²SCAN+U single point with electric field gradients (22 atoms, 6×6×6 k-mesh, spin-polarised): 50 s on 4 vCPUs (AMD EPYC).", "Our DFT code, r²SCAN+U single point (22 atoms, 6×6×6 k-mesh, spin-polarised): 33 s on 4 vCPUs (AMD EPYC).", "Together these used 5.5 vCPU-minutes."]}}